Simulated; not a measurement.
{"formula": "CuAu6Zn2", "space_group": "P4_2/mnm", "property": "electric field gradients and quadrupole couplings", "method": {"name": "r²SCAN", "program": "dft", "known_error": "These runs use's own PAW data, which differ from the ground state's."}, "notes": ["The gradients are for atoms at rest. Vzz is the tensor's principal value of largest size. A coupling is the size of eQVzz/h, for the isotope's tabulated quadrupole moment Q (Stone, IAEA, INDC(NDS)-0833, 2021). A site's number counts its element's sites in the structure's order.", "Spin–orbit coupling is left out, which can move the gradients at and beside Au. In our tests it moved some heavy elements' by next to nothing, and Bi's in Bi₂Se₃ by over half."], "caution": "Some of these results are doubtful; see the notes after them.", "structure": {"cell": {"a": 8.313, "c": 4.173}, "sites": [["Cu", "2a", 0, 0, 0], ["Au", "4f", 0.3621, 0.3621, 0], ["Au", "8i", 0.0147, 0.3225, 0], ["Zn", "4g", 0.3141, 0.6859, 0]], "relaxed_in": "r²SCAN", "starting_structure": "a calculated one from the Alexandria database"}, "values": {"sites": {"Cu": {"Vzz_1e21_V_per_m2": 1.22, "asymmetry": 0.87, "isotope": "63Cu", "quadrupole_coupling_size_MHz": 6.5, "highest_NQR_line_MHz": 3.64}, "Au1": {"Vzz_1e21_V_per_m2": 4.23, "asymmetry": 0.86, "Vzz_axis": "at right angles to c", "isotope": "197Au", "quadrupole_coupling_size_MHz": 56.0, "highest_NQR_line_MHz": 31.3}, "Au2": {"Vzz_1e21_V_per_m2": 5.46, "asymmetry": 0.59, "Vzz_axis": "at right angles to c", "isotope": "197Au", "quadrupole_coupling_size_MHz": 72.2, "highest_NQR_line_MHz": 38.1}, "Zn": {"Vzz_1e21_V_per_m2": 0.85, "asymmetry": 0.38, "isotope": "67Zn", "quadrupole_coupling_size_MHz": 2.5, "highest_NQR_line_MHz": 0.731}}}, "ground_state": {"method": "r²SCAN", "program": "dft", "energy_above_hull_meV_per_atom": 2, "magnetic_order": "none"}, "notes_on_the_results": {"notes": ["At Au1, a coarser mesh of k-points changes the gradient by 5%.", "At Au2, a coarser mesh of k-points changes the gradient by 5%.", "By Löwdin's projections in the DFT code, Au1's d orbitals hold 9.77 electrons, and dxy + dx²−y² − (dxz + dyz)/2 − dz² is −0.01, with z along the axis of Vzz; Au2's d orbitals hold 9.78 electrons, and dxy + dx²−y² − (dxz + dyz)/2 − dz² is 0.00, with z along the axis of Vzz. These counts move charge from anions to cations, so they compare only between sites with like neighbours, and to about 0.03 electron. A positive imbalance makes Vzz more positive, but uneven p orbitals, which aren't counted, often outweigh it.", "The gradient at Au1 and Au2 is less sure than the known error says. Those of linear gold(I) were 11 to 38% too small, and those of square-planar gold(III) up to 1.9 mm/s off, most of all where the measured one is near zero.", "At Cu and Zn, a coarser mesh of k-points may change the gradient by up to a quarter, or by 0.04 × 10²¹ V/m² where it is small.", "Where the asymmetry is near 1, Vzz's sign and axis say little."]}, "run_times": {"this_property": ["r²SCAN single point with electric field gradients (18 atoms, 648 k-points): 63 s on 4 vCPUs (Intel Xeon).", "r²SCAN single point with electric field gradients on a coarser k-mesh as a check (18 atoms, 300 k-points): 26 s on 4 vCPUs (Intel Xeon).", "r²SCAN single point (18 atoms, 300 k-points): 48 s on 4 vCPUs (AMD EPYC).", "Together these used 9.1 vCPU-minutes."]}}